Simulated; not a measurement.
{"formula": "CaCu3Ti4O12", "space_group": "Im-3", "property": "lattice thermal conductivity", "of": {"temperature_K": 600}, "method": {"name": "the phonons' Boltzmann equation with three-phonon, four-phonon and isotope scattering but none by spins, and wave-like tunnelling between branches, on forces from r²SCAN", "program": "The DFT code, phono3py 4.13 and FourPhonon 1.3, with our own scripts for the force constants and the isotopes' scattering", "known_error": "In our test of r²SCAN near 300 K on 7 crystals with such strongly damped phonons, it was typically a factor of 1.4 from the measured value, and mostly too low. None of those was a metal or a magnet, or held hydrogen. Our tests used an earlier version of our scripts."}, "notes": ["The conductivity is a mean over directions, for the perfect lattice as it is at 0 K, whether or not that survives to this temperature.", "The force constants were fitted to the forces in 26 randomly displaced supercells, with Born charges found by perturbation theory with PBEsol+U, on the crystal as relaxed in that, with a U of 7 eV on Cu.", "The forces are those of the antiferromagnetic state that was calculated, at 0 K. Heat that the spins carry is left out, and so is their scattering of phonons. That scattering would lower the lattice's part, above all where the spins are disordered. In our test at 300 K, MnF₂, MnO and MnTe, and NiO and Fe₂O₃ with a U, came out at 0.7 to 1.4 times their measured conductivities, but Cr₂O₃ at 3.4 times.", "The strongest bonds set the cubic forces' share, which says little of a loosely held atom.", "The carriers' medians are weighted by the heat that each mode carries, and that of the free path needn't be the product of the other two. These medians follow whichever modes still carry the heat, so more scattering can raise them.", "Branches are counted from the lowest at each wavevector.", "The phonons' mesh has 343 wavevectors, and a listed mode's share of the heat is that of all its equivalent wavevectors together. The modes nearest Γ also stand for the longer waves that the mesh misses, so their shares, and those of the lowest frequencies, depend on the mesh. The four-phonon rates are sampled at random, so the lifetime and share of a mode that is scattered mostly that way can be far off.", "Tunnelling between branches is in the conductivity, and is left out of the shares of the heat and of the medians.", "The grains' walls are taken to scatter every phonon.", "The heat capacity and the diffusivity too are the vibrations' alone.", "Wavevectors q are in the reciprocal axes of the conventional cell.", "The remaining notes are on the crystal's structure and ground state.", "r²SCAN can choose the wrong magnetic order, or give one to a crystal that really has none."], "caution": "Some of these results are doubtful; see the notes after them.", "values": {"conductivity_W_per_m_K": 3.7, "isotopically_pure_conductivity_W_per_m_K": 3.7, "conductivity_in_100_nm_grains_W_per_m_K": 3.4, "frequency_below_which_heat_is_carried_in_100_nm_grains_cm-1": {"50%": 114, "90%": 325}, "percent_of_heat_by_the_lowest_three_branches_in_100_nm_grains": 53, "lattice_thermal_diffusivity_mm2_per_s": 0.97, "isochoric_heat_capacity_MJ_per_m3_K": 3.83, "heat_carriers": {"median_free_path_nm": 4.9, "median_speed_km_per_s": 4.0, "median_lifetime_ps": 1.6, "percent_of_heat_capacity_that_carries_half_the_heat": 1.0}, "frequency_below_which_heat_is_carried_cm-1": {"50%": 100, "90%": 300}, "percent_of_heat_by_frequency_cm-1": {"0 to 50": 18, "50 to 100": 32, "100 to 150": 14, "150 to 200": 8, "200 to 250": 13, "250 to 300": 5, "300 to 350": 3, "350 to 400": 3, "over 400": 4}, "percent_of_heat_by_branch": {"1": 26, "2": 18, "3": 15, "4": 2, "5": 0, "6": 0, "7 to 60": 38}, "modes_that_carry_the_most_heat": [{"branch": 3, "at": "q = (1/7, 1/7, 0)", "equivalent_wavevectors": 12, "frequency_cm-1": 78, "speed_km_per_s": 8.1, "lifetime_ps": 3.8, "percent_of_heat": 13.9}, {"branch": 1, "at": "q = (1/7, 1/7, 0)", "equivalent_wavevectors": 12, "frequency_cm-1": 41, "speed_km_per_s": 4.4, "lifetime_ps": 12, "percent_of_heat": 12.9}, {"branch": 2, "at": "q = (1/7, 1/7, 0)", "equivalent_wavevectors": 12, "frequency_cm-1": 47, "speed_km_per_s": 4.8, "lifetime_ps": 3.7, "percent_of_heat": 4.9}, {"branch": 1, "at": "q = (2/7, 1/7, 1/7)", "equivalent_wavevectors": 24, "frequency_cm-1": 72, "speed_km_per_s": 4.2, "lifetime_ps": 2.8, "percent_of_heat": 4.1}, {"branch": 2, "at": "q = (2/7, 1/7, 1/7)", "equivalent_wavevectors": 24, "frequency_cm-1": 74, "speed_km_per_s": 4.0, "lifetime_ps": 2.5, "percent_of_heat": 3.5}, {"branch": 1, "at": "q = (2/7, 0, 0)", "equivalent_wavevectors": 6, "frequency_cm-1": 56, "speed_km_per_s": 4.0, "lifetime_ps": 6.1, "percent_of_heat": 2.2}, {"branch": 2, "at": "q = (2/7, 0, 0)", "equivalent_wavevectors": 6, "frequency_cm-1": 57, "speed_km_per_s": 4.0, "lifetime_ps": 6.0, "percent_of_heat": 2.2}, {"branch": 1, "at": "q = (2/7, 2/7, 0)", "equivalent_wavevectors": 12, "frequency_cm-1": 78, "speed_km_per_s": 3.6, "lifetime_ps": 2.5, "percent_of_heat": 1.2}], "heat_capacity_weighted_anharmonic_linewidth_percent_of_frequency": 7.4, "cubic_forces_at_classical_thermal_displacements_percent_of_harmonic": 21, "four_phonon_percent_of_heat_carrying_phonons_scattering": 15, "tunnelling_percent_of_conductivity": 37}, "structure": {"cell": {"a": 7.387}, "sites": [["Ca", "2a", 0, 0, 0], ["Cu", "6b", 0, 0.5, 0.5], ["Ti", "8c", 0.25, 0.25, 0.25], ["O", "24g", 0, 0.1777, 0.3032]], "relaxed_in": "r²SCAN", "starting_structure": "a measured one from the Crystallography Open Database"}, "ground_state": {"method": "r²SCAN", "program": "dft", "energy_above_hull_meV_per_atom": 11, "magnetic_order": "antiferromagnetic"}, "notes_on_the_results": {"notes": ["The isotopes' scattering is by Tamura's formula, with each atom's density of modes from our own sum over 16,666 wavevectors, in place of phono3py's widths. The Boltzmann equation's time includes two further solutions that were made as checks.", "The conductivity may not be converged, since the mesh of phonons has only 343 wavevectors.", "The conductivity would be 14% higher without four-phonon scattering, and 1% lower in the relaxation-time approximation.", "Our own correction for the longest sound waves, which phono3py's mesh samples poorly, gives 10% of the conductivity.", "Tunnelling isn't calculated again for the mean values without four-phonon scattering, with one isotope of each element and in grains, but is held at 1.4 W/(m K).", "By the fitted force constants, the lowest optical mode at Γ is 102 cm⁻¹, with 99% of its kinetic energy on Ti; and the lowest mode of the waves that double the cell, at H, is 106 cm⁻¹, with 98% of its kinetic energy on Ti.", "At 600 K its phonons are strongly damped. Heat then also shifts their frequencies, which is left out, and can change the value by a third or more.", "A separate calculation of its harmonic spectrum, by frozen waves, found no imaginary mode at its own wavevectors.", "The remaining notes are on the crystal's structure and ground state.", "Without a U, the gap in r²SCAN of a compound with moments on an open d shell can be several times too narrow."]}, "run_times": {"this_property": ["Drawing of randomly displaced supercells: 3 s on 4 vCPUs (Intel Xeon).", "r²SCAN single point, 30 runs (spin-polarised): from 54 s (120 atoms, 6 k-points) to 11 min (200 atoms, 12 k-points) on 16 vCPUs (AMD EPYC), summing to 70 min.", "PBEsol+U single point, 2 runs (40 atoms, 3×3×3 k-mesh, spin-polarised): 23 to 25 s each on 4 vCPUs.", "PBEsol+U single point (40 atoms, 5×5×5 k-mesh, spin-polarised): 14 s on 16 vCPUs (Intel Xeon).", "PBEsol+U search for the lowest filling of the orbitals (40 atoms, 2×2×2 k-mesh, spin-polarised, light settings): 51 s on 4 vCPUs (Intel Xeon).", "PBEsol+U relaxation (40 atoms, 3×3×3 k-mesh, spin-polarised, 5 steps): 13 s on 16 vCPUs (AMD EPYC).", "PBEsol+U single point with band energies, 2 runs (40 atoms, 5×5×5 k-mesh, spin-polarised): 16 s (bands at 17 k-points) and 16 s (bands at 10 k-points) on 16 vCPUs (AMD EPYC).", "PBEsol+U DFPT permittivity and Born charges with their ground state (40 atoms, 54 k-points, 96-point k-mesh for the field's response in a reduced basis, spin-polarised): 9.1 min on 32 vCPUs (AMD EPYC).", "phono3py and FourPhonon, phonon Boltzmann transport with three-phonon scattering and randomly sampled four-phonon processes, after a fit of force constants to given forces (20 atoms, 343 three-phonon q-points): 4.5 min on 16 vCPUs (Intel Xeon).", "Together these used 25 vCPU-hours."]}}